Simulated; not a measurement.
{"formula": "Rb2BaCd2Se4", "space_group": "C2/m", "property": "orbital make-up of the electronic states", "method": {"name": "r²SCAN+rVV10, with Löwdin's projections of the states", "program": "our DFT code", "known_error": "In our tests on 61 crystals, our DFT code and VASP agreed within 0.05 eV on a centre and 1 point on a share nine times in ten, but another choice of orbitals often changes a share by 10 to 60% of itself, and typically moves a centre by 0.1 eV, or by 0.3 for an early metal's d and 0.7 for a metal's p."}, "notes": ["Our DFT code projects the states on free atoms' orbitals, made orthogonal by Löwdin's method, and our own script averages over energy, so counts and shares are approximate.", "A shell's centre is the mean energy of the middle 80% of its filled states, over all its element's atoms, and its marks are the means around their 10% and 90% points. Its count includes its share of the bonds, so a formally empty shell has one too.", "In our tests against measurement (in arXiv:1505.05245 and arXiv:2007.11150), r²SCAN put the d states of Zn and Cd 1.6 to 3.2 eV too high.", "Energies are from the valence-band top, and states are counted down to −17 eV. A shell may have gaps between its marks, so its centre is a mean and needn't be a level. Weight in a distant band can pull a mark far out, and the centre too.", "The shares of the highest filled and the lowest empty state are means over any states that are degenerate with them. Those within 0.3 eV can differ, since a flatter band nearby can outweigh that state.", "The empty d shell of Ba is projected on for the shares, and not for the counts.", "The d shell of Ba is wide enough to take in part of the neighbours' states, so its weight in the filled states can be too high.", "These states are calculated without spin–orbit coupling, which would split Ba 5p, Rb 4p and Se 4p.", "The remaining notes are on the crystal's structure and ground state.", "The gap in r²SCAN+rVV10 is typically 20 to 30% too narrow, by our tests."], "caution": "Some of these results are doubtful; see the notes after them.", "structure": {"cell": {"a": 17.082, "b": 4.445, "c": 8.353, "beta": 110.99}, "sites": [["Rb", "4i", 0.1237, 0, 0.5474], ["Ba", "2a", 0, 0, 0], ["Cd", "4i", 0.3274, 0, 0.023], ["Se", "4i", 0.2111, 0, 0.1821], ["Se", "4i", 0.4756, 0, 0.2557]], "relaxed_in": "r²SCAN+rVV10", "starting_structure": "a calculated one from the Alexandria database"}, "values": {"filled_shells": {"Rb 4p": {"electrons_per_atom": 6.0, "centre_eV": -10.77, "lower_mark_eV": -11.0, "upper_mark_eV": -10.6}, "Ba 5p": {"electrons_per_atom": 6.0, "centre_eV": -12.17, "lower_mark_eV": -12.8, "upper_mark_eV": -11.0}, "Cd 4d": {"electrons_per_atom": 10.0, "centre_eV": -8.17, "lower_mark_eV": -8.4, "upper_mark_eV": -8.0}, "Se 4p": {"electrons_per_atom": 5.3, "centre_eV": -1.52, "lower_mark_eV": -3.6, "upper_mark_eV": -0.5}}, "shares_within_0.3_eV_of_the_valence_band_top_percent": {"Se 4p": 92, "Ba 5d": 2, "Cd 4d": 1, "the rest": 5}, "shares_within_0.3_eV_of_the_conduction_band_bottom_percent": {"Se 4p": 18, "Ba 5d": 5, "the rest": 77}, "shares_of_the_highest_filled_state_percent": {"Se 4p": 95, "the rest": 4}, "shares_of_the_lowest_empty_state_percent": {"Se 4p": 13, "Ba 5d": 5, "the rest": 82}}, "ground_state": {"method": "r²SCAN+rVV10", "program": "our DFT code", "energy_above_hull_meV_per_atom": 17, "magnetic_order": "none"}, "notes_on_the_results": {"notes": ["The highest energy at which Rb 4p holds most of the states is −10.52 eV, with no empty range between that and the next filled states. The highest energy at which Ba 5p holds most of the states is −11.82 eV, with no empty range between that and the next filled states.", "The rest of the states lies in shells that aren't named, such as most elements' outer s, or in no orbital, as between the atoms. At the conduction-band bottom it is so large that the named shells are a poor description. Most metals' empty p shells aren't projected on, so their neighbours' counts and shares take in part of that weight."]}, "run_times": {"this_property": ["Our DFT code, r²SCAN+rVV10 single point with density of states, 2 runs (9 atoms, 144 k-points, 1,183-point k-mesh for the density of states): 65 to 73 s each on 16 vCPUs (Intel Xeon).", "Of these, the runs added for the analysis of the shells (methods run: r²SCAN+rVV10) used 19 vCPU-minutes.", "Of these, the runs added for the analysis of the band edges (methods run: r²SCAN+rVV10) used 17 vCPU-minutes.", "A calculation may also rest on runs that weren't added for it."]}}